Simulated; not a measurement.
{"film": "amorphous In–Ga–Zn oxide (In:Ga:Zn = 1:1:4)", "defect": "an oxygen vacancy", "method": "Plane-wave PAW DFT in VASP 6.6.1, with the potentials In_d, Ga_d_GW, Zn, O and H, at 450 eV, in a periodic amorphous cell of about 72 metal atoms, made self-consistent at the one k-point (¼, ¼, ¼). Each run begins with a rough one in PBEsol, which in a charged cell gives a BRMIX warning, as it starts from neutral atoms. Every run is a single point at a structure that r²SCAN relaxed in our DFT code, in a cell that a learned potential had quenched. A defect's structure is a minimum from a search about one site. It needn't be the lowest there, nor its charge the stable one. The cell has one defect for about 100 O, and a uniform background cancels any charge. Its O are matched to the perfect film's by the least movement, which also names any vacant site, and a distance from the defect is from the nearest of that site and its H. The O K edge is the absorption of X-rays by one O's 1s electron, in the dipole approximation, as the mean of three polarisations. The cell is made self-consistent, without spin, with a whole 1s electron or half of one taken from that O and from the cell, in the meta-GGA r²SCAN or LAK. With that density held, the empty levels are found at four special k-points. A line's energy is its level, plus the cost in total energy of the whole hole in the same functional, plus one constant for each method, which puts crystalline ZnO's highest peak at 537.6 eV, the median of seven published spectra, which span 1.1 eV. Lines are Gaussians, 1 eV wide at half height, and there are no vibrations or excitations of a second electron. Everything is for 528 to 548 eV. The edge is where the cross-section first reaches 0.25 Mb, the mean energy is weighted by it, and a peak is a maximum that stands out by 3% of the highest. An initial-state shift is the depth of r²SCAN's 1s level with no hole, less the mean in the perfect cell. For that, the levels of the half of the atoms that lie furthest from the defect are aligned with the perfect cell's. The O is the hydroxyl's, or at a vacancy the one within 4 Å whose level the vacancy changes most, up or down. It's compared with the O at the same site of the perfect film. A film's spectrum would be the mean over all its O. The initial-state shifts aren't corrected for the charged defect's periodic images or background. In, Ga and Zn count as bonded to O within 2.65, 2.35 and 2.5 Å, and to H within 2.45, 2.2 and 2.25, and H to O within 1.3.", "film's_making": "The film is modelled by 6 cubic, periodic and stoichiometric cells of 156 atoms, with no surface and no hydrogen of their own. A learned potential cooled each from a melt, at 10 K/ps from 1,900 to 700 K, at no pressure. 2 more of this film's cells were dropped for beginning to crystallise. r²SCAN relaxed the cells to zero pressure, though a cube keeps a shear stress of about 1 GPa, and aged them: it put a vacancy (neutral, and +2) or a proton at each O, or a hydride beside each metal atom, relaxed, undid that and relaxed again, and kept any form that was over 0.04 eV lower with no O–O or metal–metal bond. A wider search can still find lower ones. A sputtered or ALD film isn't made so, and its structure may differ.", "known_errors": "At three sites in r²SCAN with a whole hole, a 3×3×3 mesh in place of the four k-points changed the cross-section by 1% on average, and moved the edge and peaks by at most 0.1 eV, though a faint peak can come or go. No larger cell was tried, and no second code has repeated a spectrum.", "lab_check": "Six measured peaks of crystalline β-Ga₂O₃, In₂O₃ and Mg(OH)₂ were compared with our nearest ones. On the scale that we had fixed beforehand, from the highest peaks of ZnO and MgO, r²SCAN's with a whole hole were 1.0 eV off on average, or 30% of the peaks' spacing, which misses our bar of 15%. That matched different peaks of MgO, so after seeing the spectra we set the scale here on ZnO alone. On it the miss is 0.5 eV (15%) with a whole hole in either functional, which is no fresh test. Half a hole does as well on the oxides, but gives no separate first peak in the hydroxide. The heights weren't checked, and we found no measured spectrum of a film like these or of a defect.", "series": "O K edges: oxygen vacancies in amorphous In–Ga–Zn oxide (In:Ga:Zn = 1:1:4)", "cell": {"name": "cell 4, site 130", "atoms_with_no_defect": "In12 Ga12 Zn48 O84", "side_Å": 12.52, "film's_density_g/cm³": 5.7}, "charge": "+2", "metals_about_the_vacant_site_in_the_perfect_film": "InGaZn", "atoms_within_4_Å_of_the_defect_or_described_below,_by_their_numbers_in_this_cell,_xyz_in_Å": "the vacant site: 0.00 0.00 0.00; In 2: -0.08 -1.65 1.48; Zn 37: 1.09 1.98 -0.52; O 134: -0.48 2.07 -1.62; O 126: -0.04 -2.80 -0.22; O 116: 2.19 -1.31 1.21; Ga 23: -0.56 -2.07 -1.86; O 107: 1.54 2.07 1.33; O 84: 0.27 -0.82 -2.88; O 85: -2.25 -1.38 -1.52; O 120: -2.10 -1.35 1.76; Zn 53: 1.99 0.41 2.32; O 145: 0.39 -0.37 3.16; O 86: -1.66 1.62 2.26; Zn 42: -0.20 2.77 1.89; Zn 56: -0.53 0.91 -3.22; Zn 70: -3.30 -1.09 0.10; O 127: 2.61 1.92 -1.64; Zn 31: -3.07 1.90 1.12; Ga 13: -1.55 3.47 -1.07; In 10: -1.79 -0.05 3.53", "about_this_form": ["The perfect film here is a lower form of the cell, to which the search for this defect led."], "O": "atom 107", "is": "the most changed O within 4 Å", "neighbours_(and_how_many_O_each_metal_has)": "Zn at 1.91 Å (3 O), Zn at 1.96 Å (4 O), Zn at 1.98 Å (4 O), Zn at 2.02 Å (4 O)", "from_the_defect_Å": 2.9, "in_the_perfect_film": "Zn at 1.93 Å (4 O), Zn at 1.96 Å (4 O), Zn at 1.97 Å (4 O), Zn at 2.03 Å (4 O)", "moved_from_there_Å": 0.06, "initial-state_shift_in_r²SCAN_eV": 0.86, "of_which_the_change_from_the_perfect_film_eV": 0.43, "absorption_in_the_perfect_film": {"cross-section_in_Mb_at_every_0.5_eV_from_528_eV": {"r²SCAN, whole hole": "0.00 0.00 0.00 0.00 0.00 0.00 0.01 0.06 0.16 0.33 0.52 0.68 0.89 1.00 0.98 1.05 1.19 1.19 1.10 0.93 0.69 0.50 0.49 0.53 0.48 0.44 0.43 0.42 0.39 0.35 0.35 0.36 0.37 0.38 0.37 0.38 0.39 0.38 0.36 0.35 0.34", "r²SCAN, half a hole": "0.00 0.00 0.00 0.00 0.00 0.01 0.05 0.12 0.23 0.37 0.47 0.59 0.74 0.80 0.84 1.02 1.27 1.47 1.47 1.25 0.91 0.73 0.73 0.70 0.63 0.57 0.55 0.54 0.48 0.45 0.46 0.45 0.45 0.44 0.44 0.44 0.44 0.44 0.42 0.39 0.36", "LAK, whole hole": "0.00 0.00 0.00 0.00 0.00 0.00 0.02 0.07 0.20 0.38 0.55 0.71 0.92 0.98 0.95 1.04 1.16 1.13 1.04 0.86 0.63 0.47 0.48 0.50 0.45 0.43 0.41 0.39 0.38 0.34 0.33 0.34 0.35 0.36 0.36 0.38 0.38 0.38 0.36 0.35 0.33"}, "peaks_in_eV_(and_Mb)": {"r²SCAN, whole hole": "536.2 (1.21), 539.4 (0.53), 546.0 (0.39)", "r²SCAN, half a hole": "536.7 (1.49)", "LAK, whole hole": "536.1 (1.16), 539.3 (0.51), 546.1 (0.38)"}, "edge_eV": {"r²SCAN, whole hole": 532.28, "r²SCAN, half a hole": 532.07, "LAK, whole hole": 532.15}, "mean_energy_eV": {"r²SCAN, whole hole": 538.58, "r²SCAN, half a hole": 538.84, "LAK, whole hole": 538.5}}, "absorption_with_the_defect": {"cross-section_in_Mb_at_every_0.5_eV_from_528_eV": {"r²SCAN, whole hole": "0.00 0.00 0.00 0.00 0.00 0.00 0.03 0.08 0.17 0.37 0.58 0.74 0.88 0.94 0.97 1.03 1.07 1.04 1.02 0.98 0.86 0.62 0.45 0.45 0.49 0.48 0.46 0.41 0.40 0.38 0.36 0.35 0.36 0.38 0.38 0.34 0.30 0.29 0.30 0.33 0.36", "r²SCAN, half a hole": "0.00 0.00 0.00 0.00 0.00 0.01 0.05 0.13 0.25 0.37 0.51 0.68 0.78 0.81 0.87 1.02 1.14 1.24 1.31 1.30 1.13 0.82 0.67 0.66 0.66 0.63 0.56 0.53 0.51 0.48 0.45 0.45 0.47 0.47 0.41 0.35 0.33 0.34 0.36 0.38 0.39", "LAK, whole hole": "0.00 0.00 0.00 0.00 0.00 0.01 0.06 0.11 0.23 0.44 0.60 0.74 0.86 0.91 0.93 1.01 1.03 1.00 0.99 0.93 0.78 0.57 0.43 0.45 0.48 0.47 0.44 0.40 0.38 0.36 0.34 0.33 0.34 0.36 0.36 0.32 0.29 0.29 0.31 0.33 0.36"}, "peaks_in_eV_(and_Mb)": {"r²SCAN, whole hole": "535.9 (1.07), 540.0 (0.49), 544.7 (0.39)", "r²SCAN, half a hole": "537.2 (1.32)", "LAK, whole hole": "535.8 (1.04), 540.0 (0.48), 544.7 (0.37)"}, "edge_eV": {"r²SCAN, whole hole": 532.22, "r²SCAN, half a hole": 531.99, "LAK, whole hole": 532.06}, "mean_energy_eV": {"r²SCAN, whole hole": 538.45, "r²SCAN, half a hole": 538.73, "LAK, whole hole": 538.37}}, "change_from_the_perfect_film_eV": {"edge": {"r²SCAN, whole hole": -0.06, "r²SCAN, half a hole": -0.08, "LAK, whole hole": -0.09}, "mean energy": {"r²SCAN, whole hole": -0.13, "r²SCAN, half a hole": -0.11, "LAK, whole hole": -0.13}}, "run_times": ["r²SCAN ground state, with core levels and field gradients, in VASP, 2 runs (155 to 156 atoms): 528 to 578 s each on 16 vCPUs (AMD EPYC, Intel Xeon).", "r²SCAN single point with a core hole, and its absorption at that density, in VASP, 2 runs (155 to 156 atoms): 2,441 to 2,446 s each on 16 vCPUs (AMD EPYC, Intel Xeon).", "r²SCAN single point with half a core hole, and its absorption at that density, in VASP, 2 runs (155 to 156 atoms): 1,988 to 2,422 s each on 16 vCPUs (AMD EPYC).", "LAK single point with a core hole, and its absorption at that density, in VASP, 2 runs (155 to 156 atoms): 1,385 to 2,885 s each on 16 vCPUs (AMD EPYC, Intel Xeon).", "LAK ground state, with core levels and field gradients, in VASP, 2 runs (155 to 156 atoms): 473 to 871 s each on 16 vCPUs (AMD EPYC, Intel Xeon)."]}